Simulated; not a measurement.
{"formula": "TiRh3", "space_group": "Pm-3m", "property": "relaxed structure and ground state", "method": {"name": "rVV10", "program": "VASP 6.6.1", "in_general": "The crystal is relaxed with density functional theory in VASP, a plane-wave PAW code, using rVV10, a nonlocal van der Waals functional, with spin. DFT starts from a learned potential's guess (PET-MAD or PET-OMat) where that lies near the starting structure, and from the starting structure too where the guess goes far. A few collinear magnetic orders are tried wherever a moment survives, and the relaxation keeps the starting symmetry unless such an order lowers it. All this is at 0 K, for perfectly ordered crystals, without zero-point energy, spin–orbit coupling or a Hubbard U. VASP gives the energies, forces and stresses, and our own optimiser moves the atoms and the cell, with the stress corrected for the finite cutoff."}, "structure": {"cell": {"a": 3.879}, "sites": [["Ti", "1a", 0, 0, 0], ["Rh", "3c", 0, 0.5, 0.5]], "relaxed_in": "rVV10", "starting_structure": "a measured one from the Crystallography Open Database", "before_relaxation": {"space_group": "Pm-3m", "cell": {"a": 3.822}, "sites": [["Ti", "1a", 0, 0, 0], ["Rh", "3c", 0, 0.5, 0.5]]}}, "values": {"volume_Å3_per_atom": 14.59, "density_g_per_cm3": 10.14, "formation_energy_eV_per_atom": -0.614, "band_gap_eV": 0.0, "magnetic_order": "none"}, "measured": ["Measured at an unlisted temperature: a = 3.822 Å (Transactions of the American Institute of Mining, Metallurgical and Petroleum Engineers 215, 976, 1959; COD 1537861). The relaxed volume is 4.5% larger."], "notes_on_the_results": {"notes": ["Relaxed TiRh₃: space group Pm-3m, 4 atoms in the primitive cell, 14.59 Å³ per atom, 10.14 g/cm³", "Neighbours: Ti has 12 Rh at 2.74 Å [cuboctahedron]. Rh has 4 Ti at 2.74 Å and 8 Rh at 2.74 Å [cuboctahedron]. The shortest Ti–Ti distance is 3.88 Å.", "Formation energy: −0.614 eV per atom, from hcp Ti (space group P6_3/mmc) and fcc Rh (space group Fm-3m).", "Magnetism: no moments. No lower state came from starting with parallel or opposed spins.", "Band gap (rVV10): none, so it is a metal. The density of states at the Fermi level, averaged over about 0.1 eV, is 0.94 per eV per atom."]}, "run_times": {"this_calculation": ["VASP, rVV10 single point, 9 runs (light settings): from 20 s (4 atoms, 5×5×5 k-mesh, spin-polarised) to 84 s (8 atoms, 6×6×6 k-mesh, spin-polarised) on 16 vCPUs, summing to 6.3 min.", "The learned potential PET-OMat, finite-difference Hessian to precondition DFT's relaxation, 2 runs (4 atoms): 6 to 7 s each on 4 vCPUs (Intel Xeon).", "VASP, rVV10 relaxation, 2 runs (4 atoms, 3 steps): 59 s (500 k-points) and 2.0 min (2,048 k-points) on 16 vCPUs (AMD EPYC).", "VASP, rVV10 single point with band energies (4 atoms, 686 k-points, bands at 85 k-points): 42 s on 16 vCPUs (AMD EPYC).", "Together these used 2.7 vCPU-hours."]}}